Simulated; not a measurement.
{"formula": "NaCa2GaCl6", "space_group": "R3", "property": "relaxed structure and formation energy", "method": {"name": "r²SCAN+rVV10", "program": "dft"}, "notes": ["A learned potential took the relaxation's first steps, and DFT finished it. No distortion of lower symmetry was looked for, except any that an order of spins or orbitals brings, so the crystal may be unstable against one.", "The hull is built from a list of measured and predicted phases of these elements, in the same method. Most of those were relaxed by a learned potential and then loosely by DFT, which in a few left the potential's cell as it was.", "A label such as Ca1 counts that element's sites, in the structure's order.", "The formation energy is relative to bcc Na, fcc Ca, α-Ga and Cl₂ molecules.", "Our list of phases has no other structure of this formula, so none was compared.", "The gap of a halide in r²SCAN+rVV10 is typically 25 to 35% too narrow, by our tests."], "structure": {"cell": {"a": 7.111, "c": 18.485}, "sites": [["Na", "3a", 0, 0, 0], ["Ca", "3a", 0, 0, 0.2034], ["Ca", "3a", 0, 0, 0.6977], ["Ga", "3a", 0, 0, 0.4891], ["Cl", "9b", 0.0347, 0.3496, 0.2745], ["Cl", "9b", 0.0665, 0.7142, 0.7736]], "relaxed_in": "r²SCAN+rVV10", "before_relaxation": {"source": "a calculated one from the Alexandria database", "space_group": "R3", "cell": {"a": 7.2, "c": 18.955}, "sites": [["Na", "3a", 0, 0, 0], ["Ca", "3a", 0, 0, 0.2023], ["Ca", "3a", 0, 0, 0.6987], ["Ga", "3a", 0, 0, 0.4933], ["Cl", "9b", 0.0395, 0.3486, 0.2752], ["Cl", "9b", 0.0655, 0.7132, 0.7735]]}}, "values": {"formation_energy_eV_per_atom": -2.237, "energy_above_hull_meV_per_atom": 76, "cohesive_energy_eV_per_atom": 3.88, "band_gap_eV": 4.19, "gap_is_direct": true, "least_direct_gap_eV": 4.19, "density_g_per_cm3": 2.37, "volume_Å3_per_atom": 26.98, "magnetic_order": "none", "dimensions_of_bonding": 3, "is_polar": true, "nearest_neighbours_Å": {"Ca–Cl": 2.7, "Na–Cl": 2.78, "Ga–Cl": 2.92}, "neighbours": {"Na": "6 Cl (3 at 2.78 and 3 at 2.87 Å) [NaCl₆ octahedron, angles 78 to 106°]", "Ca1": "6 Cl (3 at 2.71 and 3 at 2.75 Å) [CaCl₆ octahedron, angles 82 to 99°]", "Ca2": "6 Cl (3 at 2.70 and 3 at 2.75 Å) [CaCl₆ octahedron, angles 84 to 95°]", "Ga": "6 Cl (3 at 2.92 and 3 at 3.10 Å) [GaCl₆ octahedron, angles 75 to 111°]", "Cl1": "2 Ca at 2.71 and 2.75 Å, 1 Na at 2.78 Å and 1 Ga at 3.10 Å", "Cl2": "2 Ca at 2.70 and 2.75 Å, 1 Na at 2.87 Å and 1 Ga at 2.92 Å"}, "shortest_distances_of_other_pairs_Å": {"Na–Ca": 3.76, "Ca–Ga": 3.86}, "lowest_mixture_of_other_formulas": [{"formula": "CaCl2", "space_group": "Pbca", "share_of_atoms": 0.6, "formation_energy_eV_per_atom": -2.808, "structure_is_by_analogy": true}, {"formula": "NaGaCl3", "space_group": "P2_1/m", "share_of_atoms": 0.25, "formation_energy_eV_per_atom": -1.655, "structure_is_by_analogy": true}, {"formula": "NaCl", "space_group": "Fm-3m", "share_of_atoms": 0.1, "formation_energy_eV_per_atom": -2.147, "structure_is_from": "the Materials Project"}, {"formula": "Ga", "share_of_atoms": 0.05}], "energy_above_that_mixture_meV_per_atom": 76}, "notes_on_the_results": {"notes": ["Through its 6 Cl, Na shares a face with 1 Ca, edges with 3 Ca, and corners with 3 Ca and 6 Ga. Through its 6 Cl, Ca1 shares a face with 1 Na, edges with 3 Ga, and corners with 3 Na and 6 Ca (Ca–Cl–Ca 136 to 145°). Through its 6 Cl, Ca2 shares a face with 1 Ga, edges with 3 Na, and corners with 6 Ca (Ca–Cl–Ca 136 to 145°) and 3 Ga. Through its 6 Cl, Ga shares a face with 1 Ca, edges with 3 Ca, and corners with 6 Na and 3 Ca.", "The CaCl₂ in the mixture lies 10 meV per atom below a measured form, which is in space group Pnnm (COD 1011280).", "No moments survive from a start with parallel spins.", "The band gap is direct, at the zone-boundary point k = (0, 0, 1.5). Here k is in the reciprocal axes of the conventional cell."], "on_the_method": {"known_error": "On compounds with a large volume per atom in our tests, it missed measured formation enthalpies by 0.06 eV per atom and volumes by 1.7% on average. Its competing phases and elements may have used any of our builds. Put on one zero, their energies agreed within 0.13 meV per atom in nine of ten, but about one magnetic run in fifty ended in another state."}}, "run_times": {"relaxation_and_ground_state": ["The learned potential PET-MAD, first guess at the structure, which DFT may not use (10 atoms): 14 s on 4 vCPUs (AMD EPYC).", "r²SCAN+rVV10 single point (10 atoms, 50 k-points, spin-polarised): 23 s on 4 vCPUs (Intel Xeon).", "r²SCAN+rVV10 relaxation, 2 runs (10 atoms): 11 s (50 k-points, 7 steps) and 13 s (162 k-points, 2 steps) on 16 vCPUs (Intel Xeon).", "r²SCAN+rVV10 single point with band energies, 2 runs (10 atoms, 50 k-points): 13 s (bands at 4 k-points) and 19 s (bands at 40 k-points) on 4 vCPUs (Intel Xeon).", "Together these used 11 vCPU-minutes."]}}